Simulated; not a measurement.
{"formula": "ScNiSb", "space_group": "F-43m", "property": "Seebeck coefficient against doping and temperature", "of": {"carriers": "holes"}, "method": {"name": "Boltzmann equation at a constant relaxation time, on r²SCAN's bands with spin–orbit coupling", "program": "The DFT code and BoltzTraP2 26.3.1", "known_error": "In our tests on 18 doped crystals with gaps under 1 eV in r²SCAN, it missed 76 measured coefficients by 24 μV/K in the median, and nine in ten by under 100."}, "notes": ["BoltzTraP2 interpolated the bands from 185 k-points that symmetry leaves distinct, and misses further points near the edges by about 1 meV.", "In an intermetallic compound of a transition metal, HSE06 can make the gap far too wide.", "The undoped values hang on the gap, and the coefficient above all on the assumption that electrons and holes have the same relaxation time. At 300 K they hold only for a perfect crystal, since a real one's defects can outnumber so few carriers.", "Each mass is that of one parabolic band with as many holes and the same conductivity or Seebeck coefficient. Those are of the holes alone, and count the undoped crystal's own among them.", "While one sign of carrier conducts, the coefficient depends on how the relaxation time changes with energy, and not on its length. The second set of values has scattering in proportion to the density of states, which in doped crystals missed measurements by more, nearly always falling short, and sometimes had the wrong sign.", "Doping only moves the Fermi level in the static crystal's bands, which is crude at 10²¹ per cm³. Phonon drag and polarons are left out, and whether the crystal can be so doped or so heated isn't calculated."], "caution": "Some of these results are doubtful; see the notes after them.", "structure": {"cell": {"a": 6.077}, "sites": [["Sc", "4a", 0, 0, 0], ["Ni", "4c", 0.25, 0.25, 0.25], ["Sb", "4b", 0.5, 0.5, 0.5]], "relaxed_in": "r²SCAN", "starting_structure": "a calculated one from the Materials Project"}, "values": {"net_doping_per_cm3": [1e+18, 1e+19, 1e+20, 1e+21], "seebeck_coefficient_microvolt_per_K": {"300 K": [491, 304, 137, 38], "600 K": [80, 256, 217, 74], "900 K": [34, 74, 220, 107]}, "seebeck_coefficient_with_scattering_by_density_of_states_microvolt_per_K": {"300 K": [428, 239, 88, 17], "600 K": [234, 278, 160, 37], "900 K": [150, 168, 186, 57]}, "conductivity_over_relaxation_time_1e18_per_ohm_m_s": {"300 K": [0.057, 0.56, 5.4, 50], "600 K": [0.57, 0.8, 5.3, 48], "900 K": [2.9, 3.0, 5.9, 47]}, "undoped_seebeck_coefficient_microvolt_per_K": {"300 K": 112, "600 K": 50, "900 K": 29}, "undoped_seebeck_coefficient_with_scattering_by_density_of_states_microvolt_per_K": {"300 K": 440, "600 K": 222, "900 K": 148}, "undoped_conductivity_over_relaxation_time_1e18_per_ohm_m_s": {"300 K": 0.0083, "600 K": 0.55, "900 K": 2.9}, "undoped_carriers_of_each_sign_per_cm3": {"300 K": 8.8e+16, "600 K": 6.1e+18, "900 K": 3.2e+19}, "fermi_level_below_the_valence_band_top_eV": {"300 K": [-0.08, -0.02, 0.07, 0.29], "600 K": [-0.13, -0.09, 0.03, 0.28], "900 K": [-0.12, -0.1, -0.01, 0.26]}, "conductivity_mass_in_electron_masses": {"300 K": [0.5, 0.5, 0.52, 0.57], "600 K": [0.52, 0.52, 0.53, 0.58], "900 K": [0.55, 0.55, 0.55, 0.61]}, "seebeck_mass_in_electron_masses": {"300 K": [1.0, 1.1, 1.2, 1.3], "600 K": [1.2, 1.2, 1.2, 1.3], "900 K": [1.2, 1.2, 1.3, 1.3]}, "highest_power_factor_over_relaxation_time_1e10_W_per_m_K2_s": {"300 K": 11, "600 K": 31, "900 K": 55}, "doping_at_that_power_factor_per_cm3": {"300 K": 2e+20, "600 K": 4e+20, "900 K": 6e+20}, "seebeck_coefficient_at_that_power_factor_microvolt_per_K": {"300 K": 97, "600 K": 128, "900 K": 134}, "with_a_coefficient_of_at_least_100_microvolt_per_K": {"highest_power_factor_over_relaxation_time_1e10_W_per_m_K2_s": {"300 K": 11}, "doping_at_that_power_factor_per_cm3": {"300 K": 2e+20}, "seebeck_coefficient_at_that_power_factor_microvolt_per_K": {"300 K": 100}}, "gap_of_these_bands_eV": 0.33}, "ground_state": {"method": "r²SCAN", "program": "dft", "energy_above_hull_meV_per_atom": 0, "magnetic_order": "none"}, "notes_on_the_results": {"notes": ["The undoped crystal's own electrons and holes change the coefficient by 10 μV/K or more up to 10¹⁹ per cm³ at 600 K and up to 10²⁰ at 900 K, and the second set's often at heavier doping and lower temperature too. Those values hang on the gap, and on giving electrons and holes the same relaxation time. HSE06 gives these bands a gap of 0.35 eV.", "The bands have a gap of 0.33 eV, against a gap of 0.36 eV without spin–orbit coupling.", "Within 0.3 eV of their top, the valence bands have maxima at Γ (one valley, shared by 2 bands) and at Γ (one valley, 0.10 eV lower).", "The highest power factor is sought among the dopings of 10¹⁷ to 10²¹ per cm³ that give the coefficient the carriers' own sign, and leave the Fermi level within 0.5 eV of the gap. At 300 K its coefficient is under 100 μV/K in size, so the carriers' own conduction of heat would leave a poor thermoelectric.", "The remaining notes are on the crystal's structure and ground state.", "Without spin–orbit coupling, a narrow gap in r²SCAN of a compound of Sb, Te, Hg or Tl can be too wide as well as too narrow."]}, "run_times": {"this_property": ["r²SCAN+SOC single point with band energies, 4 runs (3 atoms, 7×7×7 k-mesh): from 10 s (bands at 5 k-points) to 18 s (bands at 95 k-points) on 4 vCPUs (AMD EPYC), summing to 57 s.", "BoltzTraP2, band interpolation and Boltzmann transport (3 atoms, 10 bands, 185 irreducible k-points): 22 s on 4 vCPUs (Intel Xeon).", "BoltzTraP2, band interpolation and search for valleys (3 atoms, 10 bands, 185 irreducible k-points): 31 s on 4 vCPUs (Intel Xeon).", "Together these used 7.3 vCPU-minutes."]}}